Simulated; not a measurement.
{"formula": "Y4PdTeSe2", "space_group": "P2/m", "property": "relaxed structure and formation energy", "method": {"name": "r²SCAN+rVV10", "program": "dft"}, "notes": ["A learned potential took the relaxation's first steps, and DFT finished it. No distortion of lower symmetry was looked for, except any that an order of spins or orbitals brings, so the crystal may be unstable against one.", "The values with spin–orbit coupling rest on a further run, with no atom moved. All the others leave it out.", "The hull is built from a list of measured and predicted phases of these elements, in the same method. Most of those were relaxed by a learned potential and then loosely by DFT, which in a few left the potential's cell as it was.", "In our tests the cohesive energies of 22 transition metals missed by 0.4 eV per atom on average, and a compound carries its elements' errors in proportion.", "The states at the Fermi level are averaged over about 0.1 eV.", "A label such as Y1 counts that element's sites, in the structure's order.", "Our list of phases has no other structure of this formula, so none was compared."], "values": {"formation_energy_eV_per_atom": -1.594, "energy_above_hull_meV_per_atom": 74, "cohesive_energy_eV_per_atom": 5.31, "band_gap_eV": 0.0, "states_at_fermi_level_per_eV_per_atom": 0.56, "unenhanced_sommerfeld_coefficient_mJ_per_K2_per_mol_of_atoms": 1.31, "density_g_per_cm3": 6.15, "volume_Å3_per_atom": 25.24, "magnetic_order": "none", "formation_energy_with_spin_orbit_eV_per_atom": -1.59, "band_gap_with_spin_orbit_eV": 0.0, "states_at_fermi_level_with_spin_orbit_per_eV_per_atom": 0.56, "dimensions_of_bonding": 3, "is_polar": false, "nearest_neighbours_Å": {"Y–Se": 2.83, "Y–Pd": 2.84, "Y–Te": 3.02}, "neighbours": {"Y1": "3 Se (2 at 2.83 and 1 at 2.98 Å), 1 Pd at 2.93 Å and 2 Te at 3.02 Å", "Y2": "2 Pd at 2.84 Å, 3 Se (1 at 2.87 and 2 at 3.02 Å) and 1 Te at 3.03 Å", "Pd": "6 Y (4 at 2.84 and 2 at 2.93 Å) [octahedron, angles 87 to 93°]", "Te": "6 Y (4 at 3.02 and 2 at 3.03 Å)", "Se1": "6 Y (4 at 2.83 and 2 at 2.87 Å)", "Se2": "6 Y (2 at 2.98 and 4 at 3.02 Å)"}, "shortest_distances_of_other_pairs_Å": {"Y–Y": 3.95}, "lowest_mixture_of_other_formulas": [{"formula": "Y2TeSe", "space_group": "P6_3/mmc", "share_of_atoms": 0.5, "formation_energy_eV_per_atom": -1.85, "structure_is_by_analogy": true}, {"formula": "Y6PdSe5", "space_group": "C2/m", "share_of_atoms": 0.3, "formation_energy_eV_per_atom": -1.874, "structure_is_from": "Alexandria"}, {"formula": "YPd", "space_group": "Cmcm", "share_of_atoms": 0.2, "formation_energy_eV_per_atom": -0.905, "structure_is_from": "the Materials Project"}], "energy_above_that_mixture_meV_per_atom": 74}, "structure": {"cell": {"a": 7.234, "b": 4.064, "c": 7.26, "beta": 108.87}, "sites": [["Y", "2m", 0.2322, 0, 0.7365], ["Y", "2n", 0.2284, 0.5, 0.2413], ["Pd", "1a", 0, 0, 0], ["Te", "1e", 0.5, 0.5, 0], ["Se", "1f", 0, 0.5, 0.5], ["Se", "1g", 0.5, 0, 0.5]], "relaxed_in": "r²SCAN+rVV10", "before_relaxation": {"source": "a calculated one from the Alexandria database", "space_group": "P2/m", "cell": {"a": 7.252, "b": 4.093, "c": 7.321, "beta": 108.63}, "sites": [["Y", "2m", 0.2326, 0, 0.7356], ["Y", "2n", 0.232, 0.5, 0.246], ["Pd", "1a", 0, 0, 0], ["Te", "1e", 0.5, 0.5, 0], ["Se", "1f", 0, 0.5, 0.5], ["Se", "1g", 0.5, 0, 0.5]]}}, "notes_on_the_results": {"notes": ["Through its 2 Te and 3 Se, Y1 shares edges with 8 Y, and corners with 9 Y (Y–Se/Te–Y 88 to 180°). Through its 1 Te and 3 Se, Y2 shares edges with 5 Y, and corners with 10 Y (Y–Se/Te–Y 85 to 180°). That count leaves out Pd.", "The formation energy is relative to hcp Y (ferromagnetic in r²SCAN+rVV10, unlike the real metal; the moments lower that metal by about 40 meV per Y atom), fcc Pd (ferromagnetic in r²SCAN+rVV10, unlike the real metal; the moments lower that metal by about 10 meV per Pd atom), trigonal Te and trigonal Se.", "No lower state came from starting with parallel or opposed spins. The first, coarse run had moments, which died in the relaxation."], "on_the_method": {"known_error": "On compounds with a large volume per atom in our tests, it missed measured formation enthalpies by 0.06 eV per atom and volumes by 1.7% on average. Its competing phases and elements may have used any of our builds. Put on one zero, their energies agreed within 0.13 meV per atom in nine of ten, but about one magnetic run in fifty ended in another state."}}, "run_times": {"relaxation_and_ground_state": ["The learned potential PET-MAD, first guess at the structure, which DFT may not use (8 atoms): 10 s on 4 vCPUs (AMD EPYC).", "r²SCAN+rVV10 single point, 4 runs (8 atoms): from 12 s (150 k-points, light settings) to 15 s (200 k-points, light settings) on 4 vCPUs (AMD EPYC), summing to 54 s.", "r²SCAN+rVV10 single point, 9 runs: from 5 s (8 atoms, 150 k-points, spin-polarised, light settings) to 20 s (16 atoms, 84 k-points, spin-polarised, light settings) on 16 vCPUs (AMD EPYC), summing to 94 s.", "r²SCAN+rVV10 relaxation, 2 runs (8 atoms): 18 s (420 k-points, 4 steps) and 23 s (200 k-points, spin-polarised, 6 steps) on 16 vCPUs (AMD EPYC).", "r²SCAN+rVV10 single point with band energies (8 atoms, 240 k-points, bands at 324 k-points): 13 s on 16 vCPUs (AMD EPYC).", "r²SCAN+rVV10 single point with density of states (8 atoms, 96 k-points, 768-point k-mesh for the density of states): 13 s on 16 vCPUs (AMD EPYC).", "r²SCAN+rVV10+SOC single point with density of states (8 atoms, 96 k-points, 768-point k-mesh for the density of states): 34 s on 16 vCPUs (AMD EPYC).", "Together these used 56 vCPU-minutes."]}}